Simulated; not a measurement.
{"property": "the formation energy of a kink in a step, from a kinked vicinal face", "crystal": "fcc Rh", "terrace": "(100)", "step": "the step along [011]", "kinked_faces": "(29 -5 3)", "series": ["Kinks in the step along [011] on Rh(100), by the kinks' spacing", "Kinks every 4 periods in the step along [011] between the (100) terraces of fcc crystals, by the crystal"], "method": "Plane-wave PAW DFT in VASP 6.6.1, in r²SCAN+rVV10, PBEsol, RPBE and LDA, with the dataset Rh (made for PBE), a cutoff of 400 eV and 0.3 eV of first-order Methfessel–Paxton smearing, from which the energies are extrapolated to none. In rVV10, b is 11.95. PBEsol relaxed the atoms, keeping their symmetry, until no force passed 0.008 eV/Å, with rough real-space projectors and at least 8 k-points in the whole zone. Each method's energy is a single point on that structure, stretched to the method's own bulk lattice, on at least 38 k-points in PBEsol and as dense a mesh in the others. Each slab's energy includes a small correction for the truncation of its Ewald sum. The runs have no spin. There is no spin–orbit, zero-point or thermal term. No reconstruction was tried, though some real faces and edges have one.", "definitions": "At a kink a step moves sideways by one row of atoms. Its energy is that of a vicinal face with regularly kinked steps, less that of its terraces, from flat slabs, and less that of the same length of straight step, from a vicinal face with nearly the same terraces' width and thickness. It includes the kinks' interaction at this spacing. The distance between thermal kinks is an estimate for independent single kinks with no vibrational entropy: a × (1 + exp(ε/kT)/2), where a is the spacing of the edge's atoms and ε is the kink's energy. Each slab was cut from the bulk crystal with a centre of inversion, so that its two faces are alike, and no atom is held. Lengths are in Å, and atoms are listed from the outermost in. Neighbours are those within 3.20 Å as cut. An atom's move and the mean change in its distances to them are from the slab as cut. Its d centre is the mean energy of its filled d states, relative to the Fermi level.", "kink_energy_meV": {"r²SCAN+rVV10": 217, "PBEsol": 232, "RPBE": 178, "LDA": 247}, "changes_in_PBEsol's_kink_energy_in_numerical_checks": {"slabs about 9.5 Å thick in place of 12.5": "+43 meV (18%)", "a k-mesh about 1.25 times as coarse each way": "-15 meV (7%)"}, "trial_with_spin": "In r²SCAN+rVV10, on the relaxation's k-mesh and begun with 1 μB on each transition-metal atom, the thinner kinked slab kept up to 0.14 μB on an atom, and changed in energy by +0 meV for each kink, with its terrace and all that lies beneath.", "mean_distance_between_thermal_kinks_nm": {"25 °C": {"r²SCAN+rVV10": 610.0, "PBEsol": 1100.0, "RPBE": 130.0, "LDA": 2000.0}, "200 °C": {"r²SCAN+rVV10": 27.0, "PBEsol": 40.0, "RPBE": 11.0, "LDA": 57.0}, "400 °C": {"r²SCAN+rVV10": 5.9, "PBEsol": 7.5, "RPBE": 3.1, "LDA": 9.6}}, "straight_step's_energy_at_this_thickness_meV_per_period": {"r²SCAN+rVV10": 209, "PBEsol": 223, "RPBE": 159, "LDA": 239}, "in_PBEsol": {"kinked_slabs": [{"kinks'_spacing_ang": 10.7, "terraces'_mean_width_ang": 9.7, "missing_neighbours_per_kink_beyond_the_straight_step's": 1.0, "fall_in_the_kink's_energy_by_relaxation_meV": 56, "face": "(29 -5 3)", "atoms": {"Rh": 96}, "thickness_in_the_terrace's_layers": 6.6, "cell_ang": [[11.003, 0.0, 0.0], [0.971, 9.573, 0.0], [0.0, 0.0, 24.1]], "upper_face's_atoms_that_lack_neighbours": ["Rh at 6.19 1.38 17.95; 6 neighbours; moved by +0.04 -0.04 -0.16; bonds -2.9%; d centre -2.21 eV", "Rh at 8.74 0.76 17.83; 7 neighbours; moved by +0.00 -0.02 -0.15; bonds -2.3%; d centre -2.35 eV", "Rh at 0.30 0.14 17.71; 7 neighbours; moved by -0.03 -0.02 -0.14; bonds -2.1%; d centre -2.34 eV", "Rh at 3.86 9.07 17.60; 7 neighbours; moved by -0.02 -0.02 -0.12; bonds -1.8%; d centre -2.29 eV", "Rh at 6.46 8.47 17.49; 8 neighbours; moved by -0.01 +0.01 -0.11; bonds -1.4%; d centre -2.44 eV", "Rh at 9.06 7.83 17.37; 8 neighbours; moved by +0.00 +0.00 -0.10; bonds -1.2%; d centre -2.40 eV", "Rh at 11.65 7.19 17.25; 8 neighbours; moved by +0.00 +0.00 -0.09; bonds -1.3%; d centre -2.40 eV", "Rh at 3.23 6.56 17.13; 8 neighbours; moved by -0.01 +0.01 -0.09; bonds -1.3%; d centre -2.43 eV", "Rh at 5.82 5.94 17.01; 8 neighbours; moved by -0.01 +0.02 -0.08; bonds -1.1%; d centre -2.41 eV", "Rh at 8.42 5.31 16.89; 8 neighbours; moved by +0.00 +0.02 -0.07; bonds -1.3%; d centre -2.44 eV", "Rh at 11.02 4.67 16.77; 8 neighbours; moved by +0.01 +0.02 -0.07; bonds -1.3%; d centre -2.45 eV", "Rh at 2.60 4.04 16.65; 8 neighbours; moved by +0.01 +0.02 -0.06; bonds -1.3%; d centre -2.44 eV", "Rh at 5.18 3.38 16.57; 9 neighbours; moved by +0.01 +0.00 +0.00; bonds -0.6%; d centre -2.57 eV", "Rh at 7.78 2.77 16.49; 10 neighbours; moved by +0.02 +0.02 +0.04; bonds -0.4%; d centre -2.74 eV", "Rh at 10.38 2.14 16.36; 10 neighbours; moved by +0.02 +0.02 +0.04; bonds -0.4%; d centre -2.74 eV", "Rh at 1.94 1.49 16.23; 10 neighbours; moved by +0.00 +0.02 +0.03; bonds -0.5%; d centre -2.76 eV", "Rh at 4.50 0.86 16.10; 11 neighbours; moved by -0.03 +0.02 +0.03; bonds -0.6%; d centre -2.99 eV"]}], "straight_slab": {"terraces'_width_ang": 9.3, "face": "(7 -1 1)", "atoms": {"Rh": 23}, "thickness_in_the_terrace's_layers": 6.6, "cell_ang": [[2.669, 0.0, 0.0], [1.334, 9.529, 0.0], [0.0, 0.0, 23.6]], "upper_face's_atoms_that_lack_neighbours": ["Rh at 1.33 0.16 17.47; 7 neighbours; moved by +0.00 -0.03 -0.14; bonds -2.0%; d centre -2.31 eV", "Rh at 2.67 7.10 16.99; 8 neighbours; moved by +0.00 +0.00 -0.10; bonds -1.3%; d centre -2.40 eV", "Rh at 2.67 4.50 16.49; 8 neighbours; moved by +0.00 +0.02 -0.06; bonds -1.3%; d centre -2.44 eV", "Rh at 2.67 1.88 16.07; 10 neighbours; moved by +0.00 +0.02 +0.04; bonds -0.3%; d centre -2.72 eV"]}}, "bulk_lattices_ang": {"r²SCAN+rVV10": {"a": 3.795}, "PBEsol": {"a": 3.774}, "RPBE": {"a": 3.848}, "LDA": {"a": 3.754}}, "doubts": ["Some of these results are doubtful; see the notes after them."], "notes_on_the_results": {"doubts": ["A numerical check moves PBEsol's 232 meV by 43 meV, so the values may be off by about as much."]}, "run_times": ["r²SCAN+rVV10 fit of a bulk lattice, in VASP (1 atoms): 94 s on 16 vCPUs (AMD EPYC).", "PBEsol fit of a bulk lattice, in VASP (1 atoms): 28 s on 16 vCPUs (Intel Xeon).", "RPBE fit of a bulk lattice, in VASP (1 atoms): 28 s on 16 vCPUs (AMD EPYC).", "LDA fit of a bulk lattice, in VASP (1 atoms): 46 s on 16 vCPUs (AMD EPYC).", "PBEsol relaxation of a slab, in VASP, 13 runs (4 to 23 atoms): 57 to 825 s each on 16 vCPUs (AMD EPYC, Intel Xeon).", "r²SCAN+rVV10 single point of a slab, in VASP, 12 runs (4 to 23 atoms): 177 to 1,624 s each on 16 vCPUs (AMD EPYC, Intel Xeon).", "PBEsol relaxation of a slab, in VASP, 2 runs (73 to 96 atoms): 1,190 to 2,010 s each on 32 vCPUs (AMD EPYC, Intel Xeon).", "r²SCAN+rVV10 single point of a slab, in VASP, 3 runs (73 to 96 atoms): 686 to 13,291 s each on 32 vCPUs (AMD EPYC, Intel Xeon).", "PBEsol single point of a slab, in VASP, 14 runs (4 to 23 atoms): 65 to 809 s each on 16 vCPUs (AMD EPYC, Intel Xeon).", "PBEsol single point of a slab, in VASP, 3 runs (73 to 96 atoms): 3,604 to 7,290 s each on 32 vCPUs (AMD EPYC, Intel Xeon).", "RPBE single point of a slab, in VASP, 12 runs (4 to 23 atoms): 51 to 643 s each on 16 vCPUs (AMD EPYC).", "RPBE single point of a slab, in VASP (96 atoms): 7,526 s on 32 vCPUs (AMD EPYC).", "LDA single point of a slab, in VASP, 12 runs (4 to 23 atoms): 69 to 646 s each on 16 vCPUs (AMD EPYC, Intel Xeon).", "LDA single point of a slab, in VASP (96 atoms): 7,824 s on 32 vCPUs (Intel Xeon)."]}